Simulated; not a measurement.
{"formula": "CH3N5OZn", "space_group": "Pbcm", "property": "surface energy and band edges", "of": {"face": "(1 0 1)", "termination": "H, with HN (out of HN2) at 0.36 Å, half a plane of Zn2H2N2 at 0.60 Å, N (out of HN2) at 0.82 Å, NO at 1.04 Å and C at 1.48 Å beneath it as cut"}, "method": {"name": "r²SCAN+rVV10 on a slab", "program": "dft"}, "notes": ["The cut isn't flat, but goes round some atoms.", "The slab is bare and stoichiometric. A learned potential (PET-OMat) chose its cut and starting positions, from which r²SCAN+rVV10 relaxed it, with its middle held.", "The remaining notes are on the crystal's structure and ground state.", "The gap in r²SCAN+rVV10 is typically 20 to 30% too narrow, by our tests."], "caution": "Some of these results are doubtful; see the notes after them.", "structure": {"cell": {"a": 6.252, "b": 10.347, "c": 6.512}, "sites": [["Zn", "4d", 0.25, 0.2135, 0.25], ["C", "4d", 0.0489, 0.4753, 0.25], ["O", "4c", 0.4008, 0.25, 0], ["N", "4d", 0.0192, 0.3467, 0.25], ["N", "4d", 0.1441, 0.0333, 0.25], ["N", "4d", 0.1959, 0.828, 0.25], ["N", "4d", 0.2372, 0.5357, 0.25], ["N", "4d", 0.2912, 0.9378, 0.25], ["H", "4c", 0.5545, 0.25, 0], ["H", "4d", 0.2415, 0.6337, 0.25], ["H", "4d", 0.3769, 0.4854, 0.25]], "relaxed_in": "r²SCAN+rVV10", "starting_structure": "a measured one from the Crystallography Open Database", "slab": {"atoms": 220, "thickness_A": 22.5, "surface_cell": {"a": 9.03, "b": 10.35, "gamma": 90.0}}}, "values": {"surface_energy_J_per_m2": null, "ionisation_energy_eV": null, "electron_affinity_eV": null}, "ground_state": {"method": "r²SCAN+rVV10", "program": "dft", "energy_above_hull_meV_per_atom": 152, "magnetic_order": "none"}, "notes_on_the_results": {"notes": ["More than 3.5 Å below the face, neighbouring atoms move 0.5 Å against each other as the slab relaxes, so it may no longer be a piece of this crystal. So its figures are unreliable, and none is given as a value.", "The cut breaks 2.1 Zn–O (1.92 Å) bonds per nm², besides 4.3 H···N (2.13 Å) hydrogen bonds, for the two new faces together."], "on_the_method": {"known_error": "None applies, since it gives no value."}}, "run_times": {"this_property": ["The learned potential PET-OMat, first guess at the structure, which DFT may not use (44 atoms): 12 s on 4 vCPUs (Intel Xeon).", "The learned potential PET-OMat, screening and relaxations of candidate slabs, 5 runs: from 19 s (at most 128 atoms) to 28 min (at most 200 atoms, 8 faces) on 16 vCPUs (Intel Xeon), summing to 54 min.", "r²SCAN+rVV10 relaxation in a fixed cell, 5 runs (cell with vacuum): from 17 s (88 atoms, 6 k-points, 6 steps) to 2.4 min (220 atoms, 4 k-points, 10 steps) on 16 vCPUs, summing to 5.5 min.", "r²SCAN+rVV10 single point, 9 runs: from 5 s (44 atoms, 48 k-points) to 43 s (132 atoms, 6 k-points, cell with vacuum) on 16 vCPUs, summing to 2.8 min.", "r²SCAN+rVV10 single point with band energies, 2 runs (bands at 14 k-points, cell with vacuum): 43 s (132 atoms, 8 k-points) and 1.7 min (220 atoms, 6 k-points) on 16 vCPUs (AMD EPYC).", "r²SCAN+rVV10 single point with band energies, 2 runs (44 atoms, 18 k-points, bands at 1 k-point): 17 to 18 s each on 4 vCPUs (Intel Xeon).", "HSE06 single point with band energies (44 atoms, 18 k-points, bands at 1 k-point): 21 s on 16 vCPUs (AMD EPYC).", "HSE06 single point (88 atoms, 4 k-points, cell with vacuum): 53 s on 16 vCPUs (AMD EPYC).", "Together these used 18 vCPU-hours.", "These runs were for 3 cuts of its faces together."]}}